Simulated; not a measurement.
{"material": "amorphous Sn₂₈Ga₂₇In₂₇Zn₁₈ oxide", "nominal_atomic_percent": {"Ga": 10.59, "In": 10.59, "O": 60.78, "Sn": 10.98, "Zn": 7.06}, "how_its_cells_were_made": "The learned potential PET-MAD-S 1.6 cooled 6 melts of about 100 atoms (starting temperature 3500 to 4300 K) at 77 to 94 K/ps, with its pressure corrected to DFT's, to 45% of their starting temperature, and then to 300 K in a few ps. VASP, in r²SCAN+rVV10 without spin, then relaxed each glass's atoms and volume at 0 K. Springs kept the hot anions from pairing. So fast a quench leaves more disorder than a real glass has, and the composition may really crystallise or unmix.", "cells": 6, "density": {"method": "The volume that VASP's r²SCAN+rVV10 gave after the learned potential's quench.", "known_error": "It was 4% from the measured density (root mean square) in 45 oxide glasses and dense films.", "g_per_cm3": 6.22}, "thermal_conductivity": {"method": "Calculated by the harmonic theory of Allen and Feldman, in r²SCAN+rVV10 without spin, by our plane-wave PAW DFT code. That relaxed each cell's atoms again at its volume, to 0.003 eV/Å, and found its force constants by perturbation theory, at 500 eV and Γ. They were interpolated to 4×4×4 wavevectors, with the long-ranged forces of the Born charges. A mode's diffusivity sums its couplings to the others by the heat flux, and we gave that sum's delta function a Gaussian's standard deviation of 1 to 1.1 meV, which is four spacings of the lower half of the modes. The modes have Bose–Einstein statistics, and the structure is frozen at every temperature. Anharmonicity, the long free paths of sound waves, any electrons' heat and a film's interfaces are left out.", "known_error": "It usually reads low, and it failed its check on films. For about 55 bulk oxide glasses at room temperature, it gave a median 0.8 of the measured value, and 0.65 to 1.1 for eight in ten. About a quarter of those were measured as diffusivities, which we multiplied by our own heat capacities. For 19 oxide and nitride films the median was 0.8 too, but that range was 0.5 to 1.6, and it predicted the changes between one laboratory's films no better than assuming none. In–Zn and In–Ga–Zn oxides read 0.45 to 0.75, and no oxide of Hf or Zr could be checked. Other temperatures are nearly unchecked, and the cold values can be much lower still, as Si₃N₄'s was at 100 K.", "numerical_tests": "In tests on three to fourteen oxide cells each, other k-points, a higher cutoff or HSE06 moved the value at 300 K by under 2%. Twice the atoms moved Al₂O₃'s by 2%, and SiO₂'s by −1 ± 8%. VASP's force constants, with our own sum, agreed within 3% in two cells.", "at_300_k_w_per_m_k": 0.784, "its_standard_error_over_the_cells": 0.01, "by_cell_at_300_k_w_per_m_k": {"1": 0.816, "2": 0.765, "3": 0.79, "4": 0.786, "5": 0.741, "6": 0.806}, "thermal_diffusivity_at_300_k_mm2_per_s": 0.308, "by_temperature_w_per_m_k": {"100 K": 0.437, "150 K": 0.576, "200 K": 0.671, "250 K": 0.738, "300 K": 0.784, "400 K": 0.841, "500 K": 0.872, "600 K": 0.89}}, "minimum_thermal_conductivity": {"method": "Cahill and Pohl's formula, for comparison, with the speeds of sound from Voigt's averages of VASP's r²SCAN+rVV10 elastic constants. For those a learned potential proposed how the ions follow a strain.", "known_error": "For about 75 oxides and nitrides, the value at 300 K was a median 1.0 times the measured one, and 0.7 to 1.6 for eight in ten. Such cells' Young's moduli average about a fifth under the measured ones, so the speeds are probably a tenth low.", "longitudinal_and_transverse_speeds_km_per_s": [5.07, 2.56], "at_300_k_w_per_m_k": 0.94, "at_high_temperature_w_per_m_k": 1.1}, "thermodynamics": {"method": "Our harmonic sums over the same r²SCAN+rVV10 modes of our DFT code, at constant volume.", "known_error": "They weren't checked against measurements. They leave out anharmonicity, expansion, the glass transition and the configurational entropy.", "heat_capacity_j_per_g_k": {"100 K": 0.178, "150 K": 0.262, "200 K": 0.326, "250 K": 0.374, "300 K": 0.409, "400 K": 0.453, "500 K": 0.478, "600 K": 0.493}, "vibrational_entropy_at_300_k_j_per_k_and_mole_of_atoms": 20.9, "zero_point_energy_mev_per_atom": 65.4}, "vibrations": {"method": "Our sums over the same harmonic r²SCAN+rVV10 modes and Allen–Feldman diffusivities of our DFT code, with the cells pooled. A participation ratio is 1 where all atoms share a mode's energy equally.", "known_error": "They weren't checked against measurements. In four cells of various glasses, VASP's wavenumbers agreed within about 5 cm⁻¹ (root mean square). So small a cell describes the lowest band poorly, and overstates a localised mode's participation ratio.", "columns": ["per cent of the modes", "their mean diffusivity in mm²/s", "per cent of the conductivity at 300 K", "their mean participation ratio at Γ", "per cent of the infrared intensity at Γ, by the Born charges of every cell"], "by_wavenumber_per_cm": {"0 to 50": [1.8, 0.825, 6.1, 0.16, 0.2], "50 to 100": [8.2, 0.483, 16.5, 0.26, 1.1], "100 to 150": [11.2, 0.404, 18.4, 0.33, 2.3], "150 to 200": [10.0, 0.367, 14.6, 0.38, 4.0], "200 to 250": [9.0, 0.305, 10.5, 0.39, 5.7], "250 to 300": [8.0, 0.239, 7.0, 0.38, 7.5], "300 to 350": [6.5, 0.203, 4.6, 0.33, 8.9], "350 to 400": [5.7, 0.186, 3.4, 0.26, 9.2], "400 to 450": [5.7, 0.21, 3.6, 0.23, 14.0], "450 to 500": [5.8, 0.238, 3.8, 0.24, 13.2], "500 to 550": [5.9, 0.247, 3.7, 0.25, 10.7], "550 to 600": [6.1, 0.222, 3.2, 0.25, 8.4], "600 to 650": [5.6, 0.196, 2.3, 0.2, 6.0], "650 to 700": [5.1, 0.16, 1.6, 0.15, 4.1], "700 to 750": [3.3, 0.102, 0.6, 0.1, 2.9], "750 to 800": [1.5, 0.046, 0.1, 0.05, 1.0], "800 to 850": [0.7, 0.018, 0.0, 0.02, 0.6]}}, "dielectric_response": {"method": "Perturbation theory in r²SCAN+rVV10 by our DFT code, on a shifted 2×2×2 mesh, with the ions' part from the harmonic modes at Γ. One soft mode can dominate that part in a cell, so these are medians over every cell.", "known_error": "These weren't themselves checked against measurements. In 356 oxide cells both constants were a median 2% above those of a method in VASP, whose static constant erred by about 25% against measured oxides. That one was 1.6 to 1.8 times too high for five of nine films with much La or Zr, and only 0.4 to 0.6 of the four highest measured constants, those of Nb₂O₅, SrTa₂O₆, LaLuO₃ and a bismuth borate.", "electronic_dielectric_constant": 4.17, "static_dielectric_constant": 13.8, "mean_born_charges_e": {"Ga": 2.97, "In": 3.28, "O": -2.07, "Sn": 4.0, "Zn": 2.2}}, "run_times": ["r²SCAN+rVV10 relaxation, perturbation theory with a field and Allen–Feldman sums in our DFT code, 6 runs (97 to 102 atoms): 614 to 1,009 s each on 16 vCPUs (AMD EPYC)."]}